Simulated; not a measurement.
{"formula": "Hg6As2Br2Cl", "space_group": "P-1", "property": "orbital make-up of the electronic states", "method": {"name": "r²SCAN+rVV10, with Löwdin's projections of the states", "program": "our DFT code", "known_error": "In our tests on 61 crystals, our DFT code and VASP agreed within 0.05 eV on a centre and 1 point on a share nine times in ten, but another choice of orbitals often changes a share by 10 to 60% of itself, and typically moves a centre by 0.1 eV, or by 0.3 for an early metal's d and 0.7 for a metal's p."}, "notes": ["Our DFT code projects the states on free atoms' orbitals, made orthogonal by Löwdin's method, and our own script averages over energy, so counts and shares are approximate.", "A shell's centre is the mean energy of the middle 80% of its filled states, over all its element's atoms, and its marks are the means around their 10% and 90% points. Its count includes its share of the bonds, so a formally empty shell has one too.", "Energies are from the Fermi level, and states are counted down to −17 eV. A shell may have gaps between its marks, so its centre is a mean and needn't be a level. Weight in a distant band can pull a mark far out, and the centre too.", "Densities of states are of both spins, and are converged to about 5%, except beside narrow peaks and in dips. Those at the Fermi level are averaged over about 0.1 eV, so beside a steep edge they take in its tail.", "These states are calculated without spin–orbit coupling, which would split Br 4p and Hg 5d."], "caution": "Some of these results are doubtful; see the notes after them.", "values": {"filled_shells": {"Hg 5d": {"electrons_per_atom": 9.9, "centre_eV": -6.97, "lower_mark_eV": -7.7, "upper_mark_eV": -6.1}, "As 4s": {"electrons_per_atom": 1.9, "centre_eV": -11.05, "lower_mark_eV": -13.0, "upper_mark_eV": -4.8}, "As 4p": {"electrons_per_atom": 3.7, "centre_eV": -3.4, "lower_mark_eV": null, "upper_mark_eV": -1.1}, "Br 4p": {"electrons_per_atom": 5.6, "centre_eV": -3.24, "lower_mark_eV": -5.9, "upper_mark_eV": -1.8}, "Cl 3p": {"electrons_per_atom": 5.7, "centre_eV": -2.87, "lower_mark_eV": -5.4, "upper_mark_eV": -1.5}}, "states_at_the_fermi_level_per_eV_per_atom": 0.1, "mean_states_per_eV_per_atom_in_ranges_from_the_fermi_level": {"−1.5 to 0 eV": 0.25, "−0.3 to 0 eV": 0.15, "0 to 0.3 eV": 0.084, "0 to 1.5 eV": 0.2}, "shares_at_the_fermi_level_percent": {"As 4p": 33, "Cl 3p": 4, "Hg 5d": 4, "Br 4p": 3, "As 4s": 2, "the rest": 55}, "states_at_the_fermi_level_per_eV_per_atom_of_its_element": {"Hg 5d": 0.007, "As 4s": 0.013, "As 4p": 0.19, "Br 4p": 0.017, "Cl 3p": 0.042}}, "structure": {"cell": {"a": 4.59, "b": 8.295, "c": 9.182, "alpha": 119.37, "beta": 91.45, "gamma": 98.1}, "sites": [["Hg", "2i", 0.2273, 0.6178, 0.3869], ["Hg", "2i", 0.2241, 0.2641, 0.3522], ["Hg", "2i", 0.7461, 0.7882, 0.1471], ["As", "2i", 0.1574, 0.9428, 0.3842], ["Br", "2i", 0.324, 0.6202, 0.905], ["Cl", "1a", 0, 0, 0]], "relaxed_in": "r²SCAN+rVV10", "starting_structure": "a calculated one from the Alexandria database"}, "ground_state": {"method": "r²SCAN+rVV10", "program": "our DFT code", "energy_above_hull_meV_per_atom": 95, "magnetic_order": "none"}, "notes_on_the_results": {"notes": ["Part of As 4p lies far down, among the s bands, which pull its lower mark down to −7.7 eV, so that isn't given as a value.", "Within 1.5 eV of the Fermi level the density of states, per eV and atom and averaged over about 0.1 eV, is highest (0.61) at the lower end of that range. Within 1.5 eV of the Fermi level it is lowest (0.082) at +0.20 eV.", "The rest of the states lies in shells that aren't named, such as most elements' outer s, or in no orbital, as between the atoms. At the Fermi level it is so large that the named shells are a poor description. Most metals' empty p shells aren't projected on, so their neighbours' counts and shares take in part of that weight.", "The remaining notes are on the crystal's structure and ground state.", "The crystal's relaxation moved far from the starting structure."]}, "run_times": {"this_property": ["Our DFT code, r²SCAN+rVV10 single point with density of states (11 atoms, 200 k-points, 1,215-point k-mesh for the density of states): 2.6 min on 16 vCPUs (Intel Xeon)."]}}